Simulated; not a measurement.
{"formula": "LaTa3O9", "space_group": "C2/m", "property": "point defect", "of": {"defect": "Ti on Ta's site", "site": ["Ta", "4i", 0.424, 0, 0.26]}, "method": {"name": "r²SCAN supercell at one k-point, searched from several starting structures in PBEsol, relaxed in VASP, given its energies by single points in our DFT code, corrected for its size, and set against HSE06's band edges", "program": "VASP 6.6.1 for the supercells' structures, with our DFT code for their energies, our DFT code for the band edges and the permittivity, and pydefect 0.10.1 for the correction", "known_error": "Twenty-four acceptors' levels were 0.26 eV from measured ones on average, and mostly too deep, and localised holes were up to 0.8 eV too deep; formation energies were 0.5 eV off for Schottky and Frenkel pairs, nearly all in halides, and a like calculation of neutral oxygen vacancies was 0.8 eV off. All those tests but the oxygen vacancies' had VASP's energies for the supercells, and not our DFT code's. The cells weren't relaxed again in our DFT code, which would usually change the energies only slightly."}, "notes": ["Where Ti has a partly filled d or f shell, its levels are less sure, since r²SCAN misplaces such a shell.", "The remaining notes are on the crystal's structure and ground state.", "The gap in r²SCAN is typically 20 to 30% too narrow, by our tests."], "caution": "Some of these results are doubtful; see the notes after them.", "structure": {"cell": {"a": 16.651, "b": 5.541, "c": 9.689, "beta": 125.02}, "sites": [["La", "4i", 0.1681, 0, 0.0008], ["Ta", "4i", 0.0846, 0, 0.2518], ["Ta", "4i", 0.2473, 0, 0.734], ["Ta", "4i", 0.424, 0, 0.26], ["O", "2a", 0, 0, 0], ["O", "2d", 0, 0.5, 0.5], ["O", "4i", 0.1656, 0, 0.4963], ["O", "4i", 0.3248, 0, 0.0004], ["O", "8j", 0.0091, 0.2406, 0.7673], ["O", "8j", 0.165, 0.2412, 0.233], ["O", "8j", 0.1734, 0.2495, 0.7703]], "relaxed_in": "r²SCAN", "starting_structure": "a calculated one from the Materials Project"}, "values": {"host_band_gap_eV": 3.79, "stable_charges": null, "transition_levels": [{"charges": "+2/+1", "above_valence_band_eV": null, "below_conduction_band_eV": null}, {"charges": "+1/0", "above_valence_band_eV": null, "below_conduction_band_eV": null}, {"charges": "0/-1", "above_valence_band_eV": null, "below_conduction_band_eV": null}], "formation_energy_with_fermi_level_at_valence_band_top_eV": {"+2": null, "+1": null, "0": null, "-1": 2.84, "-2": 6.87}, "formation_energy_with_fermi_level_in_mid_gap_eV": 0.95, "growth_for_these_energies": {"favours_the_defect": "most", "chemical_potentials_from_elements_at_0_K_eV": {"Ti": -7.96, "Ta": -8.19}, "in_equilibrium_with": ["the phases into which the crystal would decompose, in its place", "O₂ gas at 1000 K and 1 bar", "solid LaTa₇O₁₉ from the Materials Project", "solid LaTaO₄ from the Materials Project", "solid LaTiTaO₆ from the Materials Project"]}, "unpaired_electrons": {"+2": null, "+1": 0, "0": 1, "-1": 0}}, "ground_state": {"method": "r²SCAN", "program": "our DFT code", "energy_above_hull_meV_per_atom": 16, "magnetic_order": "none"}, "notes_on_the_results": {"notes": ["Charges from +3 to −2 were calculated, in a supercell of 78 atoms whose images lie 9.7 Å apart. There, at one mean-value k-point, away from Γ, VASP relaxed 20 defect structures with PBEsol, and then, with r²SCAN, the best at each charge that the defect held. A relaxation stops, often at its first step in the second functional, once it is predicted to gain under 4 meV more in the first or 8 meV in the second, and that gain is counted. One that runs out of steps may have up to 50 meV left. The size correction (after Kumagai and Oba) uses a static permittivity of 58 to 131 by axis. Of three sites it is on the one that is lowest at a charge of −1, by 0.03 and 0.04 eV in PBEsol. Its other charges were started only there, and on another site its levels may differ.", "Aligned by the mean electrostatic potential, HSE06's valence-band top lies 0.70 eV below r²SCAN's, and its conduction-band bottom 0.26 eV above r²SCAN's, whose gap is 2.83 eV with the supercell's settings. These values leave out spin–orbit coupling, which narrows the ground state's gap by 0.05 eV. Unless it is said below, a deep level stays put while those edges move, so its depth changes by that edge's shift.", "The formation energies and levels are from single points in our DFT code with r²SCAN, at the same k-point, on the structures that VASP relaxed: the perfect cell's and the defect's at charges of +3, +2, +1, 0, −1 and −2, and also as the trapped hole distorts it. The elements' energies are our DFT code's too, as the chemical potentials are. The structures, the spins, the orbitals that decide which states count and the relaxation that follows a capture are VASP's. So are r²SCAN's own gap and band edges above, and the energy by which the perfect crystal traps a carrier, which therefore compares only roughly with the energies here.", "At a charge of −1, it has 6 O at 1.86 to 2.11 Å, where Ta had 6 O at 1.91 to 2.07 Å. At a charge of +2, with one unpaired electron and 89% of the atoms' spin on two O, it has 6 O at 1.81 to 2.11 Å, where Ta had 6 O at 1.91 to 2.07 Å, and lies 0.3 Å off the site, and one O atom has moved 1.7 Å off its site, and two O have formed a bond of 1.35 Å. At a charge of 0 the defect has the localised hole. 71% of its orbital is on one O. The O's 2 bonds to Ta, of 2.00 Å, lengthen by 0.15 Å, and its 2 bonds to La, of 2.78 to 2.81 Å, shorten by between 0.01 and 0.06 Å.", "These energies put the crystal 8 meV per atom above its competing phases of other formulas, which is within the functional's error, so it is taken as level with them, which narrows the chemical potentials' range or fixes them.", "The following capture's numbers are only for information, and aren't settled, since the energy of one of its two charges isn't. At a charge of 0 the defect can capture an electron from the conduction-band bottom, which frees 2.96 eV. The atoms then move, by 4.2 amu^½ Å in mass-weighted distance, and give 1.15 eV to phonons, so the emission peaks at 1.81 eV. Of that relaxation, 0.35 eV is the correction for the cell's size, mostly for the ions' polarisation beyond it. The motion and its forces are only those within the cell. By the forces that set off that motion, the phonons' mean energy is 57 meV, and so the Huang–Rhys factor is 20. That makes the band 0.60 eV wide at half its height in the cold, and 0.67 eV at 300 K. The two states' parabolas cross 0.71 eV up, which is the classical barrier to capture without light. Any error in HSE06's gap passes into these energies.", "The closed shell at a charge of +1 came out unstable beside a stable open one, from whose structure it wasn't started. So a lower form or spin of it may have been missed, and its energy and levels aren't settled. A hole traps itself beside it by 0.83 eV, and in the perfect crystal by 0.82 eV, both by VASP, so the defect hardly binds it, and the energy and levels at a charge of 0 aren't counted.", "These numbers aren't settled, and are only for information. With the Fermi level at the valence-band top, the formation energy came out at 1.90 eV at a charge of +1 and 2.02 eV at 0. A localised carrier's energy is from an orbital of the distorted cell without it, and moves with its band edge from r²SCAN to HSE06.", "O₂ is taken as no richer than at 1000 K and 1 bar, and all else is at 0 K. With the Fermi level less than 0.95 eV below the conduction-band bottom its energy is below zero, so it would form until it had pushed the Fermi level back.", "At a charge of −2, where it isn't stable, the last carriers may be the band's own, which only so small a cell holds near the defect. Its structure at a charge of +1 isn't described here, and may differ by bonds that are broken or made. Only the nearest neighbours are listed, so longer bonds may be left out. In such a compound of Ta, HSE06's gap may be too wide as well as too narrow, and the levels' depths err with it. The edges' error also passes into the formation energies of charged states, and of those with a shallow or localised carrier.", "With two or more holes, this defect may have a lower structure than the search found, since two O atoms can then bond, and not every pair was tried. So the values that this is likeliest to change aren't given, and the others are for the structures that were found.", "The remaining notes are on the crystal's structure and ground state.", "The crystal lies 16 meV per atom above another structure of this formula, one built by analogy with a form of PrTa₃O₉, in space group P2_1/m.", "Another structure of this formula, a measured one (COD 1540895) in space group Pnma, lies 12 meV per atom below the crystal."]}, "run_times": {"this_property": ["Our DFT code, r²SCAN single point (26 atoms, 36 k-points): 16 s on 4 vCPUs (AMD EPYC).", "Our DFT code, HSE06 single point with band energies (26 atoms, 36 k-points, bands at 4 k-points): 4.8 min on 16 vCPUs (AMD EPYC).", "Our DFT code, r²SCAN single point with band energies (26 atoms, 72 k-points, bands at 4 k-points): 10 s on 16 vCPUs (AMD EPYC).", "Our DFT code, r²SCAN DFPT Γ-point phonons, permittivity and Born charges with their ground state (26 atoms, 36 k-points, further k-points of its own for the field's response): 1.9 min on 16 vCPUs (AMD EPYC).", "Our DFT code, r²SCAN DFPT Γ-point phonons with their ground state (26 atoms, 108 k-points): 2.4 min on 16 vCPUs (AMD EPYC).", "pydefect, finite-size charge corrections, 32 runs: 2 to 4 s each on 4 vCPUs, summing to 79 s.", "Our DFT code, r²SCAN single point, 8 runs (78 atoms, 1 k-point): from 21 s to 77 s (spin-polarised, charged cell) on 4 vCPUs (Intel Xeon), summing to 5.6 min.", "Our DFT code, r²SCAN single point with band energies (26 atoms, 72 k-points, bands at 13 k-points): 55 s on 4 vCPUs (Intel Xeon).", "Its runs, timed or not, include those on the perfect crystal, and any on an element, but not those behind its hull of competing phases."]}}